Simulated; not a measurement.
{"step": "Al(CH3CH(CH2)CH3)3Br* → Al(CH3CH(CH2)CH3)2Br* + CH3CH(CH2)CH3*", "abbreviations": {"CH3CH(CH2)CH3": "isobutyl, C4H9"}, "face": "γ-TiAl(110)", "about": "Part of a network of reactions for the thermal atomic layer deposition of TiAl on itself. The slab was cut from the crystal at rev-vdW-DF2's lattice (a = 2.808, c = 4.064 Å), and is 8.4 Å thick, with its lowest 57% of atoms held and Al outermost. Its indices are those of the usual four-atom cell, whose a is √2 times that one. In rev-vdW-DF2 it had the lowest surface energy, by only 1 to 3%, of 8 endings of 5 low-index faces that aren't polar, each in its smallest cell, at chemical potentials midway between those of the film's equilibria with its two neighbouring solids. In rev-vdW-DF2's tests of this slab with Cl, CO and an adatom, a finer k-mesh than the energies' moved an energy of adsorption by up to 0.02 eV (1.3%), a wider cell (where the site was the same) by 0.02 eV (1.4%), and more held layers by 0.09 eV (6.0%), where the percentages are of those energies' mean size. The film is taken to be this form of the crystal, though it may grow in another, or be amorphous. The clean slab has no moment in rev-vdW-DF2, but r²SCAN+rVV10 has a magnetic state that is 5 meV an atom lower, which isn't used.", "method": "Plane-wave PAW DFT in our DFT code. rev-vdW-DF2 made the structures and vibrations, from starts that learned potentials proposed, and r²SCAN+rVV10, optB88-vdW and RPBE are single points on those structures. optB88-vdW is close kin to rev-vdW-DF2, so their agreement shows little, and RPBE has no dispersion, so it binds large fragments too weakly. A star marks what is adsorbed. Each fragment is alone in its cell on a clean face, where a film that grows is crowded and rough. Energies are electronic, with no zero-point energy unless they say so. The slab is Al64Ti48, with its lowest 64 atoms held, in a cell of 1.83 nm² by 30 Å, with a dipole correction. Its k-mesh is 2×2 shifted for structures and 2×2 shifted for energies, which are extrapolated from a Gaussian smearing of 0.2 eV. Each energy had a search for lower electronic states. rev-vdW-DF2's also tested for a magnet, and the other methods have spin only where it found one. Wavenumbers are with the slab held still, so by the reduced mass the stretch of a bond to one of its atoms is too low, by up to about half where that atom is much the lighter. Reactants and products are each at their lowest found, and apart, from runs that aren't among those timed here. Atoms count as bonded within 1.22 times the sum of their covalent radii plus 0.1 Å, and hollows of different stacking aren't told apart.", "search": "The learned potential PET-MAD began 18 scans and 40 guesses with the bonds half made, and refined the lowest, which it also tried at 24 other places. Another learned potential climbed from 32 copies of the lowest tops. DFT tried 4 of the lowest paths, and a lower one may exist. Moves between sites and conformers are taken to be faster than the step. One calculator jumped between all these structures, which is the likely cause of any warning on its trajectory's energy.", "known_errors": ["Against 15 barriers of small molecules on Ru, Rh, Ir and NiAl, derived from measurements (three are those of functionals that match molecular beams, one of them RPBE), the mean absolute error was 0.41 eV (46% of the mean size) in rev-vdW-DF2, 0.50 (55%) in r²SCAN+rVV10, 0.35 (39%) in optB88-vdW and 0.16 (18%) in RPBE. On average rev-vdW-DF2 put the 7 from the gas 0.56 eV (77%) too low, the 5 splittings on the surface 0.29 eV (31%) too low and the 3 recombinations 0.28 eV (22%) too high. In rev-vdW-DF2, 29 differences between them of over 0.2 eV (0.87 on average) were 58% off, and 86% had the right sign. So rev-vdW-DF2 missed our pass mark (0.2 eV and 25%, with differences under 50% off and 85% right in sign). RPBE met it. Trends between faces are barely tested. No measured case had a halogen, a precursor or a large ligand, or was on Mo or a silicide.", "In all 26 whole reactions that were checked against tabulated enthalpies (of metal halides, carbonyls and RuO₄), all four methods put the way from the gaseous precursor to the film too far uphill, by a mean 1.6 to 1.9 eV a molecule (47% to 57% of the mean size). Their spread doesn't show this error, and how it's shared among the steps is unknown.", "A random 162 steps were searched again on PET-MAD alone, about three times as hard and from another seed. In rev-vdW-DF2 its top was over 0.1 eV lower (about 14% of a typical barrier) in 24, and that much higher in 11. Only 10 of the lower ones were converged saddles that lead to the products, and those were at most 0.5 eV lower.", "As a test of the program alone, VASP made r²SCAN+rVV10 single points on the same structures for 1099 steps of smaller fragments without spin. Its barriers differed from our DFT code's by a mean 0.004 eV (0.6% of their mean size), and by at most 0.03."], "outcome": "In DFT a rough band between a minimum of the reactants and one of the products showed no saddle above both, so the top is the highest minimum on it.", "top_above_the_reactants_eV": {"rev-vdW-DF2": 0.45, "r²SCAN+rVV10": 0.55, "optB88-vdW": 0.43, "RPBE": 0.49, "range": "0.12 eV, 25% of their mean size (0.12 eV without RPBE)"}, "reaction_energy_eV": {"rev-vdW-DF2": -0.32, "r²SCAN+rVV10": -0.37, "optB88-vdW": -0.17, "RPBE": -0.17, "range": "0.20 eV, 78% of their mean size (0.20 eV without RPBE)", "signs": "agree"}, "rates": {"about": "By transition-state theory, at kT/h over the highest in free energy of the top and the two sides, with no tunnelling, diffusion or count of equivalent paths. Where two fragments meet, a constant is per site, and is to be multiplied by both coverages. The adsorbate's atoms vibrate harmonically on a rigid slab, with imaginary modes and those under 50 cm⁻¹ raised to that, which understates the entropy of what is loosely bound.", "°C": [200, 300, 400], "forward": {"rev-vdW-DF2_zero_point_change_to_the_top_eV": 0.01, "rev-vdW-DF2_prefactor_over_the_top_at_300_°C_per_s": "5.7e+13", "log10_rate_constant_per_s": {"rev-vdW-DF2": [8.7, 9.7, 10.3], "r²SCAN+rVV10": [7.6, 8.8, 9.6], "optB88-vdW": [9.0, 9.9, 10.6], "RPBE": [8.3, 9.4, 10.1], "range": [1.4, 1.1, 1.0], "range_without_RPBE": [1.4, 1.1, 1.0]}}, "backward": {"rev-vdW-DF2_zero_point_change_to_the_top_eV": 0.02, "rev-vdW-DF2_prefactor_over_the_top_at_300_°C_per_s": "7.3e+13", "log10_rate_constant_per_s": {"rev-vdW-DF2": [5.3, 6.9, 8.0], "r²SCAN+rVV10": [3.7, 5.5, 6.8], "optB88-vdW": [7.2, 8.4, 9.3], "RPBE": [6.6, 7.9, 8.9], "range": [3.5, 2.9, 2.5], "range_without_RPBE": [3.5, 2.9, 2.5]}}}, "in_rev-vdW-DF2": {"apart": {"Al(CH3CH(CH2)CH3)3Br*": "Br to 1 Al", "Al(CH3CH(CH2)CH3)2Br*": "Al to 3 Al and 1 Ti; Br to 1 Al; C to 1 Al", "CH3CH(CH2)CH3*": "C to 1 Al"}, "along_the_path": {"before": {"eV_against_the_top_on_the_structures_mesh": -0.21, "parting_Al1–C29_Å": 2.02, "bonded": "Br to 1 Al"}, "top": {"eV_against_the_top_on_the_structures_mesh": 0.0, "parting_Al1–C29_Å": 3.88, "bonded": "Br to 1 Al; C to 1 Al"}, "after": {"eV_against_the_top_on_the_structures_mesh": 0.0, "parting_Al1–C29_Å": 3.88, "bonded": "Br to 1 Al; C to 1 Al"}}, "at_the_top": {"bonds_to_the_slab_Å": {"Br2–Al(s)": [2.97], "C29–Al(s)": [2.03]}, "own_bonds_Å": {"Al1–Br2": 2.35, "Al1–C3": 1.96, "C3–C6": 1.54, "C6–C8": 1.53, "C6–C12": 1.53, "Al1–C16": 1.97, "C16–C19": 1.54, "C19–C21": 1.53, "C19–C25": 1.53, "C29–C32": 1.54, "C32–C34": 1.53, "C32–C38": 1.53}, "bader_charge_e": -0.88, "bader_charges_e": {"Al1": 2.17, "Br2": -0.81, "C3": -0.71, "C6": 0.08, "C8": 0.02, "C12": 0.01, "C16": -0.7, "C19": 0.1, "C21": 0.02, "C25": 0.01, "C29": -0.63, "C32": 0.09, "C34": 0.01, "C38": 0.02}, "work_function_eV": {"clean": 4.27, "with_it": 3.92}, "largest_move_of_a_slab_atom_Å": 0.36, "wavenumbers_cm-1": "10 14 25 40 43 44 52 53 63 66 73 78 81 91 105 115 120 140 179 197 222 237 241 253 265 276 290 336 337 352 361 365 376 387 415 490 507 567 598 625 627 666 788 796 811 889 896 900 935 937 937 941 944 954 979 997 998 1010 1018 1062 1124 1143 1157 1163 1164 1171 1180 1183 1191 1281 1301 1302 1308 1311 1317 1344 1345 1346 1358 1362 1364 1379 1381 1386 1422 1426 1428 1431 1434 1436 1437 1445 1445 1447 1451 1453 2826 2835 2860 2865 2874 2882 2899 2901 2913 2915 2918 2921 2922 2923 2931 2963 2966 2973 2976 2981 2987 2988 2989 2992 2994 2996 3004", "structure_Å": "Al1 0.00 0.00 4.14; Br2 1.77 -1.03 2.99; C3 0.15 1.92 4.52; H4 0.55 2.00 5.55; H5 -0.89 2.27 4.59; C6 0.96 2.86 3.60; H7 0.74 2.60 2.55; C8 0.54 4.32 3.82; H9 -0.53 4.46 3.61; H10 0.72 4.63 4.86; H11 1.11 5.00 3.16; C12 2.47 2.71 3.81; H13 2.80 1.67 3.63; H14 3.03 3.37 3.14; H15 2.74 2.98 4.85; C16 -1.23 -1.17 5.15; H17 -1.97 -0.48 5.60; H18 -0.59 -1.49 6.00; C19 -1.95 -2.40 4.57; H20 -2.49 -2.88 5.41; C21 -0.99 -3.43 3.98; H22 -0.21 -3.72 4.69; H23 -0.49 -3.04 3.08; H24 -1.54 -4.34 3.69; C25 -3.00 -1.98 3.54; H26 -2.52 -1.50 2.67; H27 -3.73 -1.26 3.96; H28 -3.57 -2.86 3.17; C29 -2.82 1.96 2.35; H30 -2.64 0.87 2.47; H31 -1.84 2.45 2.45; C32 -3.77 2.44 3.46; H33 -3.33 2.15 4.44; C34 -5.14 1.76 3.37; H35 -5.04 0.66 3.36; H36 -5.66 2.04 2.44; H37 -5.79 2.04 4.22; C38 -3.92 3.96 3.46; H39 -4.58 4.30 4.27; H40 -2.94 4.46 3.59; H41 -4.34 4.32 2.51; Al(s) 1.40 -1.15 0.05; Al(s) -3.21 2.14 0.36"}}, "notes": ["Whatever has over nine atoms other than H is in a wider cell than the rest. Each energy is taken against its own cell's clean slab."], "run_times": ["a search for a fragment's poses with the learned potential PET-MAD (153 atoms): 2,781 s on 16 vCPUs (Intel Xeon).", "a search for a step's saddles with the learned potential PET-MAD (153 atoms): 3,493 s on 16 vCPUs (AMD EPYC).", "rev-vdW-DF2 search for a saddle and its ends in our DFT code, with the learned potential PET-MAD choosing the steps, 2 runs (153 atoms): 1,410 to 4,804 s each on 16 vCPUs (Intel Xeon).", "rev-vdW-DF2 relaxation of a slab in our DFT code (112 atoms): 58 s on 16 vCPUs (AMD EPYC).", "rev-vdW-DF2 single point on a slab in our DFT code, with a search for lower electronic states, 3 runs (112 to 153 atoms): 33 to 612 s each on 16 vCPUs (AMD EPYC).", "r²SCAN+rVV10 single point on a slab in our DFT code, with a search for lower electronic states, 2 runs (112 to 153 atoms): 129 to 137 s each on 16 vCPUs (AMD EPYC).", "optB88-vdW single point on a slab in our DFT code, with a search for lower electronic states, 2 runs (112 to 153 atoms): 51 to 90 s each on 16 vCPUs (AMD EPYC, Intel Xeon).", "RPBE single point on a slab in our DFT code, with a search for lower electronic states, 2 runs (112 to 153 atoms): 70 to 94 s each on 16 vCPUs (AMD EPYC, Intel Xeon).", "searches for saddles and their ends with a learned potential, and not DFT (153 atoms): 23 s on one shared H100.", "rev-vdW-DF2 force constants of an adsorbate by finite differences in our DFT code, 7 runs (153 atoms): 1,259 to 2,159 s each on 16 vCPUs (AMD EPYC, Intel Xeon)."]}